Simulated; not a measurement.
{"material": "amorphous Nb₀.₇Ta₀.₃O₂.₅ on monolayer WS₂", "family": "amorphous insulators on monolayer channels", "design": {"channel": "WS2", "host": "Nb", "guest": "Ta", "share": 0.3, "nitrogen": 0}, "what": "one cell of amorphous Nb₀.₇Ta₀.₃O₂.₅", "formula": "Nb21Ta9O75", "method": "Quenched from the melt with the learned potential PET-MAD, which also gave the vibrations, and relaxed with its cell in r²SCAN (our DFT code). The gap with vibrations is from one snapshot, so its difference from the gap at rest is noisy. A gap is at Γ. It passes over one filled level for every 20 anions, and up to as many empty ones that are spread over fewer than ten atoms. Our DFT code is version 0.2.0, and VASP is version 6.6.1, in our patched build r10. PET-MAD gives forces in two ways, as the gradient of its energy and by a quicker direct prediction, which needn't agree with it. This cell was quenched with the gradient, and the glasses in the method's own check against measurements with the direct forces. The optical permittivity is from r²SCAN in VASP.", "check_against_measurements": {"summary": "This method failed its check, against 20 barriers for holes by photoemission on MoS₂ and WS₂ of one or more layers. A change of insulator was 1.31 eV off (root mean square), where 0.5 was allowed and predicting no change gives 1.28. The values were 1.0 eV off, and the worst, one each of TiO₂ and ZnO, 2.5 eV. Three changes of channel on silica were 0.95 eV off, against 0.57. Six conduction edges by internal photoemission were from 0.4 eV too low to 1.4 eV too high. These figures are from before hydrogen was tethered to the anions in the melt. The channel's gap, which the barrier for electrons subtracts, is unchecked, as are the density, the permittivity and the bonds.", "properties": {}}, "caveats": ["By our own rule, a cell is partly crystallised if its cations' strongest Bragg peak is over half a perfect crystal's. Glassy ones have 0.15 to 0.4 of it, and some lie between.", "The hybrid's gaps of these glasses can miss those of real films by about 2 eV either way. Silica's is 9.9 eV against a measured 8.9 (Afanas'ev and Stesmans, 2000)."], "quench_ps": 13.8, "partly_crystallised": false, "density_g_cm3": 4.427, "optical_permittivity_zz": 3.747, "gap_ev": {"r2scan": 3.38, "hse06": 4.392, "dielectric_dependent_pbe0": 5.308, "dielectric_dependent_pbe0_with_vibrations": 5.157}, "cations": {"Nb": {"anions_around": 5.238, "median_bond_angstrom": 1.943}, "Ta": {"anions_around": 5.222, "median_bond_angstrom": 1.929}}, "largest_force_left_ev_angstrom": 0.056, "structure_from_learned_potential": {"lattice_angstrom": [[12.177, 0.0, 0.0], [0.0, 12.177, 0.0], [0.0, 0.0, 12.177]], "sites_fractional": [["Nb", 0.9123, 0.017, 0.2973], ["O", 0.6027, 0.1205, 0.799], ["O", 0.0121, 0.1246, 0.3857], ["Nb", 0.302, 0.2986, 0.6848], ["O", 0.4863, 0.7001, 0.5131], ["O", 0.2529, 0.3731, 0.2928], ["O", 0.8013, 0.6883, 0.4082], ["O", 0.9714, 0.2582, 0.8127], ["O", 0.633, 0.0822, 0.34], ["O", 0.1967, 0.2729, 0.8006], ["O", 0.1439, 0.2202, 0.1387], ["O", 0.9568, 0.6135, 0.2107], ["O", 0.7645, 0.2304, 0.6809], ["O", 0.4562, 0.6991, 0.1248], ["Ta", 0.6208, 0.9224, 0.275], ["Nb", 0.1547, 0.8587, 0.371], ["O", 0.4042, 0.7179, 0.883], ["O", 0.7637, 0.5919, 0.1331], ["Nb", 0.8433, 0.3304, 0.7528], ["Ta", 0.6512, 0.5375, 0.712], ["O", 0.0526, 0.5326, 0.8033], ["Nb", 0.9443, 0.282, 0.3581], ["Nb", 0.4773, 0.7828, 1.0], ["O", 0.4298, 0.2176, 0.6949], ["O", 0.1436, 0.4999, 0.5773], ["O", 0.8387, 0.3179, 0.4502], ["O", 0.8963, 0.8506, 0.6496], ["Ta", 0.8749, 0.0053, 0.5949], ["O", 0.1543, 0.5349, 0.1124], ["O", 0.949, 0.3926, 0.2493], ["O", 0.6024, 0.8421, 0.4003], ["O", 0.5728, 0.4888, 0.1391], ["Nb", 0.591, 0.2253, 0.6874], ["Nb", 0.7048, 0.1906, 0.411], ["O", 0.6591, 0.3193, 0.3256], ["O", 0.931, 0.2122, 0.0433], ["O", 0.2605, 0.1539, 0.3857], ["O", 0.1725, 0.7376, 0.2595], ["O", 0.6442, 0.8016, 0.1844], ["Ta", 0.2076, 0.4197, 0.4296], ["Nb", 0.6152, 0.6439, 0.1437], ["O", 0.3615, 0.8882, 0.0426], ["Nb", 0.0719, 0.1096, 0.0668], ["Nb", 0.0185, 0.5191, 0.6556], ["Ta", 0.5966, 0.3425, 0.1874], ["O", 0.0357, 0.7568, 0.4435], ["O", 0.8104, 0.1066, 0.493], ["Nb", 0.3329, 0.9822, 0.1588], ["O", 0.31, 0.3551, 0.0482], ["O", 0.9585, 0.4896, 0.0108], ["Ta", 0.0835, 0.1665, 0.7715], ["Ta", 0.7304, 0.8252, 0.7197], ["Nb", 0.3022, 0.2804, 0.1663], ["Nb", 0.3424, 0.6644, 0.5247], ["O", 0.3089, 0.6542, 0.6789], ["O", 0.1846, 0.169, 0.6306], ["O", 0.5165, 0.5561, 0.7897], ["O", 0.2686, 0.9295, 0.2907], ["O", 0.9608, 0.0399, 0.1535], ["O", 0.3442, 0.4345, 0.7364], ["O", 0.0774, 0.6995, 0.9695], ["O", 0.7798, 0.9543, 0.2608], ["O", 0.7211, 0.7834, 0.5668], ["O", 0.6459, 0.5672, 0.5637], ["O", 0.6075, 0.6318, 0.3162], ["O", 0.7471, 0.0877, 0.9683], ["O", 0.5669, 0.9222, 0.9753], ["O", 0.2594, 0.7749, 0.4717], ["Ta", 0.878, 0.4881, 0.1381], ["O", 0.6134, 0.6971, 0.9962], ["O", 0.8911, 0.921, 0.4556], ["O", 0.9312, 0.6332, 0.6006], ["O", 0.0873, 0.3058, 0.4409], ["O", 0.6346, 0.2256, 0.095], ["O", 0.4823, 0.9629, 0.2183], ["O", 0.1085, 0.5272, 0.3675], ["O", 0.7795, 0.8897, 0.8601], ["O", 0.7921, 0.4783, 0.7484], ["O", 0.2911, 0.3347, 0.5356], ["O", 0.148, 0.9772, 0.481], ["O", 0.2547, 0.5515, 0.9049], ["O", 0.9521, 0.3828, 0.6432], ["O", 0.7722, 0.3712, 0.1206], ["Nb", 0.1043, 0.6061, 0.2374], ["Nb", 0.1021, 0.5628, 0.9585], ["O", 0.7733, 0.3121, 0.8957], ["O", 0.6034, 0.3737, 0.7157], ["O", 0.0929, 0.0912, 0.9031], ["O", 0.3507, 0.1307, 0.131], ["Nb", 0.8985, 0.7602, 0.5046], ["O", 0.9915, 0.0816, 0.6674], ["Nb", 0.3629, 0.584, 0.8036], ["Nb", 0.152, 0.1326, 0.4736], ["O", 0.7043, 0.6756, 0.7606], ["Nb", 0.6426, 0.6907, 0.4495], ["O", 0.0337, 0.9154, 0.2979], ["O", 0.3216, 0.5376, 0.4445], ["O", 0.1762, 0.0051, 0.1002], ["O", 0.7519, 0.9986, 0.6788], ["Nb", 0.6612, 0.9887, 0.8785], ["O", 0.6059, 0.2032, 0.5349], ["O", 0.5974, 0.8858, 0.7572], ["O", 0.842, 0.1748, 0.2896], ["Ta", 0.7825, 0.2303, 0.0229], ["O", 0.4541, 0.3041, 0.2192]]}, "structure_after_r2scan": {"lattice_angstrom": [[12.208, -0.126, 0.176], [-0.126, 12.136, 0.014], [0.176, 0.014, 12.105]], "sites_fractional": [["Nb", 0.9132, 0.0167, 0.3031], ["O", 0.5964, 0.1159, 0.8031], ["O", 0.0103, 0.1283, 0.3867], ["Nb", 0.3022, 0.2986, 0.6777], ["O", 0.485, 0.7003, 0.5158], ["O", 0.2535, 0.3807, 0.2881], ["O", 0.8017, 0.6871, 0.4105], ["O", 0.9698, 0.2573, 0.8116], ["O", 0.632, 0.0832, 0.3351], ["O", 0.1946, 0.2775, 0.7956], ["O", 0.1488, 0.2236, 0.1311], ["O", 0.9553, 0.6174, 0.2119], ["O", 0.7643, 0.2238, 0.6824], ["O", 0.4551, 0.6974, 0.1325], ["Ta", 0.6224, 0.9221, 0.272], ["Nb", 0.1536, 0.8603, 0.3728], ["O", 0.4025, 0.7101, 0.8901], ["O", 0.7633, 0.5948, 0.1301], ["Nb", 0.8418, 0.3271, 0.7524], ["Ta", 0.6521, 0.5327, 0.7119], ["O", 0.0496, 0.5347, 0.8017], ["Nb", 0.9431, 0.2854, 0.3592], ["Nb", 0.4743, 0.7793, 0.0048], ["O", 0.4276, 0.2165, 0.6912], ["O", 0.145, 0.5059, 0.5755], ["O", 0.8365, 0.316, 0.4549], ["O", 0.8936, 0.8507, 0.6514], ["Ta", 0.8711, 0.0061, 0.5971], ["O", 0.1519, 0.5353, 0.1109], ["O", 0.9449, 0.3975, 0.2513], ["O", 0.6031, 0.8429, 0.3994], ["O", 0.5733, 0.4865, 0.1415], ["Nb", 0.5887, 0.2199, 0.6909], ["Nb", 0.7044, 0.1887, 0.4101], ["O", 0.6586, 0.32, 0.331], ["O", 0.9314, 0.2108, 0.043], ["O", 0.255, 0.1599, 0.3689], ["O", 0.1735, 0.7413, 0.2576], ["O", 0.6457, 0.8012, 0.1821], ["Ta", 0.2081, 0.426, 0.4266], ["Nb", 0.6145, 0.642, 0.1426], ["O", 0.36, 0.8847, 0.0432], ["Nb", 0.077, 0.1085, 0.0649], ["Nb", 0.0172, 0.5195, 0.6548], ["Ta", 0.5973, 0.3397, 0.1927], ["O", 0.0371, 0.7566, 0.4438], ["O", 0.8061, 0.0978, 0.4883], ["Nb", 0.3385, 0.984, 0.1587], ["O", 0.3282, 0.3575, 0.0493], ["O", 0.9561, 0.4898, 0.0097], ["Ta", 0.0821, 0.1678, 0.7684], ["Ta", 0.7296, 0.8194, 0.7254], ["Nb", 0.3061, 0.282, 0.1666], ["Nb", 0.3396, 0.6692, 0.5252], ["O", 0.3089, 0.6583, 0.6817], ["O", 0.1842, 0.1709, 0.6262], ["O", 0.5164, 0.5538, 0.7892], ["O", 0.2693, 0.935, 0.2902], ["O", 0.9644, 0.0431, 0.1585], ["O", 0.3465, 0.4366, 0.7228], ["O", 0.084, 0.7002, 0.9667], ["O", 0.7818, 0.953, 0.2628], ["O", 0.7193, 0.7845, 0.5694], ["O", 0.6449, 0.5663, 0.5642], ["O", 0.6091, 0.6323, 0.318], ["O", 0.7468, 0.0885, 0.9672], ["O", 0.5679, 0.9206, 0.9818], ["O", 0.2618, 0.782, 0.4722], ["Ta", 0.8761, 0.4924, 0.1395], ["O", 0.611, 0.6953, 0.9955], ["O", 0.8932, 0.9187, 0.4577], ["O", 0.9288, 0.6326, 0.602], ["O", 0.0859, 0.3093, 0.4386], ["O", 0.6352, 0.2206, 0.1027], ["O", 0.4845, 0.9617, 0.2155], ["O", 0.1058, 0.5286, 0.3655], ["O", 0.7782, 0.8858, 0.8637], ["O", 0.7943, 0.475, 0.7419], ["O", 0.2885, 0.3348, 0.5274], ["O", 0.1475, 0.9839, 0.4776], ["O", 0.252, 0.5402, 0.9003], ["O", 0.9561, 0.3797, 0.6411], ["O", 0.7712, 0.3717, 0.1235], ["Nb", 0.1024, 0.6093, 0.2358], ["Nb", 0.1011, 0.5623, 0.9565], ["O", 0.7745, 0.3123, 0.8987], ["O", 0.6055, 0.3683, 0.7205], ["O", 0.0925, 0.0902, 0.8989], ["O", 0.3548, 0.1325, 0.1278], ["Nb", 0.8977, 0.7586, 0.5075], ["O", 0.9885, 0.0843, 0.6633], ["Nb", 0.3629, 0.5817, 0.8017], ["Nb", 0.1515, 0.1394, 0.4672], ["O", 0.7097, 0.6687, 0.7643], ["Nb", 0.6422, 0.6923, 0.451], ["O", 0.0355, 0.918, 0.3001], ["O", 0.3207, 0.5453, 0.439], ["O", 0.1797, 0.0086, 0.0969], ["O", 0.7501, 0.9977, 0.6879], ["Nb", 0.6624, 0.9866, 0.881], ["O", 0.607, 0.1958, 0.538], ["O", 0.5961, 0.8764, 0.7647], ["O", 0.8421, 0.1769, 0.2903], ["Ta", 0.7849, 0.2301, 0.027], ["O", 0.4545, 0.3018, 0.2286]]}, "run_times": ["r²SCAN and HSE06 on the channel in our DFT code, 2 runs (3 to 12 atoms): 22 to 28 s each on 16 vCPUs (AMD EPYC, Intel Xeon).", "melt and quench of the film with PET-MAD, 16 runs (117 atoms): 843 to 2,628 s each on 4 vCPUs (AMD EPYC, Intel Xeon).", "relaxation of the sheet on the film with PET-MAD and D3, 16 runs (153 atoms): 377 to 620 s each on 4 vCPUs (AMD EPYC).", "r²SCAN+rVV10 relaxation of the stack in our DFT code, 16 runs (153 atoms): 57 to 118 s each on 16 vCPUs (AMD EPYC).", "melt, quench and vibrations of the glass with PET-MAD, on its energy's gradient, 6 runs (105 atoms): 3,371 to 3,501 s each on 4 vCPUs (AMD EPYC).", "r²SCAN relaxation of the glass in our DFT code, 6 runs (105 atoms): 196 to 730 s each on 16 vCPUs (AMD EPYC).", "levels of the glass in our DFT code, once with HSE06 and twice with dielectric-dependent PBE0, 6 runs (105 atoms): 319 to 610 s each on 16 vCPUs (AMD EPYC, Intel Xeon)."]}